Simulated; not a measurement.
{"formula": "HfO2", "space_group": "P2_1/c", "property": "a dopant's or impurity's charge states, levels and formation energy", "of": {"defect": "interstitial Ag"}, "series": ["Guests between the atoms in HfO2 (P2_1/c)", "Ag between the atoms in different crystals"], "results": {"r²SCAN": {"method": {"name": "r²SCAN supercell at one k-point, searched from several starting structures in PBEsol, corrected for its size, and set against HSE06's band edges, with the energies of the states that are stable or nearly so from a larger supercell of 144 atoms", "program": "VASP 6.6.1 for the supercells and the alignment of the band edges, and our DFT code for the host's permittivities, gap in HSE06 and competing phases, with our own scripts for the search, the relaxations and the size correction", "known_error": "As it's run here, against 10 measured levels of interstitials (all in Si or Ge), this method was 0.08 eV off on average, or 7% of the gap (18% at worst), where guessing mid-gap is 27% off. Any that it didn't find in the gap (2) count as at its edge. That passed our mark. As it's run here, against 33 measured levels of 4d and 5d metals on a site (21 in Si or Ge), this method was 0.18 eV off on average, or 14% of the gap (35% at worst), and mostly too high, where guessing mid-gap is 26% off. Any that it didn't find in the gap (5) count as at its edge. That passed our mark. The tests of the method as it's run here weren't blind: the calculation, and our rules for which values count, were refined after results on those cases had been seen, though nothing was fitted to them. Formation energies were checked only for 8 interstitial 3d metals in Si, and were 0.43 eV (16%) from measured ones on average, and mostly too low.", "formation_energies": "They are VASP's, all lowered by 0.01 eV, which is our DFT code's difference from it on single points at a charge of +1, each with its own elements. That is because VASP's PAW files here are lighter."}, "values": {"host_band_gap_in_HSE06_eV": 5.68, "stable_charges": [3, 2, 1, -1], "further_charges_may_be_stable": true, "transition_levels": [{"charges": "+3/+2", "above_valence_band_eV": 1.21, "below_conduction_band_eV": 4.48}, {"charges": "+2/+1", "above_valence_band_eV": 1.61, "below_conduction_band_eV": 4.08}, {"charges": "+1/-1", "above_valence_band_eV": 4.65, "below_conduction_band_eV": 1.04}], "formation_energy_with_fermi_level_at_valence_band_top_eV": {"+3": -1.17, "+2": 0.03, "+1": 1.64, "0": 6.46, "-1": 10.94}, "formation_energy_with_fermi_level_in_mid_gap_eV": 4.48, "growth_for_these_energies": {"favours_the_defect": "most", "chemical_potentials_from_elements_at_0_K_eV": {"Ag": 0.0}, "in_equilibrium_with": ["elemental Ag"]}, "unpaired_electrons": {"+3": 0, "+2": 1, "+1": 0, "-1": 0}, "capture_of_a_carrier": {"charge_before": 2, "captures": "electron", "zero_phonon_line_eV": 4.08, "relaxation_energy_eV": 1.33, "mean_phonon_energy_meV": 56, "huang_rhys_factor": null, "classical_barrier_to_nonradiative_capture_eV": 1.42, "emission_peak_if_radiative_eV": 2.75, "emission_width_at_300_K_eV": 0.72}}, "bader_charges": {"method": "Bader's partition of r²SCAN's density in our DFT code, on VASP's structures and spins, in units of e. They are usually much smaller than formal charges.", "by_the_cell's_charge": {"+3": {"guest": 1.08, "nearest_neighbours": [{"element": "O", "count": 4, "mean_charge": -1.16, "in_the_perfect_crystal": -1.34}]}, "+2": {"guest": 0.83, "nearest_neighbours": [{"element": "O", "count": 4, "mean_charge": -1.24, "in_the_perfect_crystal": -1.34}]}, "+1": {"guest": 0.52, "nearest_neighbours": [{"element": "O", "count": 5, "mean_charge": -1.32, "in_the_perfect_crystal": -1.35}]}, "−1": {"guest": -0.26, "nearest_neighbours": [{"element": "Hf", "count": 1, "mean_charge": 2.6, "in_the_perfect_crystal": 2.73}, {"element": "O", "count": 4, "mean_charge": -1.35, "in_the_perfect_crystal": -1.36}]}, "−2": {"guest": -0.52, "nearest_neighbours": [{"element": "Hf", "count": 3, "mean_charge": 2.52, "in_the_perfect_crystal": 2.73}, {"element": "O", "count": 4, "mean_charge": -1.36, "in_the_perfect_crystal": -1.36}]}, "−3": {"guest": -0.74, "nearest_neighbours": [{"element": "Hf", "count": 3, "mean_charge": 2.46, "in_the_perfect_crystal": 2.73}, {"element": "O", "count": 3, "mean_charge": -1.36, "in_the_perfect_crystal": -1.36}]}}}, "second_code": {"method": "Our DFT code repeated the stable states in r²SCAN as single points on VASP's structures and spins, with its own PAW files and its own energies of the elements. It then searched each for a lower electronic state, with the spin free and the atoms held. The structures, the band edges, any change in a larger supercell and any hydrogen-like estimate are taken from the first calculation, so those aren't checked.", "levels_above_valence_band": {"(+3/+2)": {"VASP_eV": 1.21, "dft_eV": 1.24, "difference_as_percent_of_the_gap": 0.6}, "(+2/+1)": {"VASP_eV": 1.61, "dft_eV": 1.65, "difference_as_percent_of_the_gap": 0.7}, "(+1/−1)": {"VASP_eV": 4.65, "dft_eV": 4.67, "difference_as_percent_of_the_gap": 0.3}}, "formation_energy_from_the_elements_in_mid_gap": {"VASP_eV": 4.5, "dft_eV": 4.48, "difference_as_percent": -0.3}, "search_by_charge": {"+3": "It found no state more than 0.05 eV lower.", "+2": "It found no state more than 0.05 eV lower.", "+1": "It found no state more than 0.05 eV lower.", "−1": "It found no state more than 0.05 eV lower.", "−2": "It found no state more than 0.05 eV lower.", "−3": "It found no state more than 0.05 eV lower."}}, "g0w0": {"method": "Our DFT code ran G₀W₀ from r²SCAN, without spin–orbit coupling, on the host's own cell, with a k-mesh of 3×3×3, and on the defect's closed shells, with the supercell's 72 sites and one k-point. A closed shell's quasiparticle gives the level with the atoms held, and our own code corrects that for the cell's size, taking its charge as a point. VASP's energy of the relaxation that follows is added where an electron leaves, and subtracted where one arrives. A level that takes several electrons at once is the mean of its steps. These levels weren't converged in the cell's size or checked against measurements, and a d or f level can depend strongly on the functional from which G₀W₀ starts.", "host's_gap_eV": 6.11, "levels": {"(+3/+2)": {"r²SCAN's_level_as_percent_of_HSE06's_gap": 21, "G₀W₀'s_level_above_its_valence_band_eV": 1.09, "as_percent_of_its_gap": 18, "steps": [{"from_charge": 3, "to_charge": 2, "G₀W₀'s_level_with_the_atoms_held_eV": 2.19, "r²SCAN's_relaxation_energy_eV": 1.05, "change_in_a_larger_supercell_eV": -0.05}]}, "(+2/+1)": {"r²SCAN's_level_as_percent_of_HSE06's_gap": 28, "G₀W₀'s_level_above_its_valence_band_eV": 1.44, "as_percent_of_its_gap": 24, "steps": [{"from_charge": 1, "to_charge": 2, "G₀W₀'s_level_with_the_atoms_held_eV": 0.25, "r²SCAN's_relaxation_energy_eV": 1.2}]}, "(+1/−1)": {"r²SCAN's_level_as_percent_of_HSE06's_gap": 82, "G₀W₀'s_level_above_its_valence_band_eV": 4.93, "as_percent_of_its_gap": 81, "steps": [{"from_charge": 1, "to_charge": 0, "G₀W₀'s_level_with_the_atoms_held_eV": 5.89, "r²SCAN's_relaxation_energy_eV": 0.74, "change_in_a_larger_supercell_eV": 0.05}, {"from_charge": -1, "to_charge": 0, "G₀W₀'s_level_with_the_atoms_held_eV": 3.45, "r²SCAN's_relaxation_energy_eV": 1.16, "change_in_a_larger_supercell_eV": 0.06}]}}}}, "HSE06": {"method": {"name": "HSE06 supercell at one k-point, with the atoms relaxed from where r²SCAN left them after a search in PBEsol, and corrected for its size, with r²SCAN's changes of energy in a larger supercell of 144 atoms", "program": "Our DFT code, after the semilocal runs in VASP 6.6.1, with our own scripts for the search, the relaxations and the size correction", "known_error": "As it's run here, against 9 measured levels of interstitials (all in Si or Ge), this method was 0.13 eV off on average, or 12% of the gap (28% at worst), where guessing mid-gap is 26% off. Any that it didn't find in the gap (2) count as at its edge. That missed our pass mark, since it lacked over a fifth of the levels. It gave no value for 1 more. As it's run here, against 33 measured levels of 4d and 5d metals on a site (21 in Si or Ge), this method was 0.12 eV off on average, or 10% of the gap (32% at worst), and mostly too high, where guessing mid-gap is 26% off. Any that it didn't find in the gap (6) count as at its edge. That passed our mark. The tests of the method as it's run here weren't blind: the calculation, and our rules for which values count, were refined after results on those cases had been seen, though nothing was fitted to them."}, "values": {"host_band_gap_eV": 5.72, "stable_charges": [3, 2, 1, -1], "further_charges_may_be_stable": true, "transition_levels": [{"charges": "+3/+2", "above_valence_band_eV": 1.0, "below_conduction_band_eV": 4.72}, {"charges": "+2/+1", "above_valence_band_eV": 1.56, "below_conduction_band_eV": 4.17}, {"charges": "+1/-1", "above_valence_band_eV": 4.81, "below_conduction_band_eV": 0.91}], "capture_of_a_carrier": {"charge_before": 2, "captures": "electron", "zero_phonon_line_eV": 4.17, "relaxation_energy_eV": 1.51, "mean_phonon_energy_meV": 60, "huang_rhys_factor": null, "classical_barrier_to_nonradiative_capture_eV": 1.16, "emission_peak_if_radiative_eV": 2.65, "emission_width_at_300_K_eV": 0.78}}}, "DD-RSH-CAM": {"method": {"name": "DD-RSH-CAM supercell at one k-point, with the atoms relaxed from where r²SCAN left them after a search in PBEsol, and corrected for its size, with r²SCAN's changes of energy in a larger supercell of 144 atoms", "program": "Our DFT code, after the semilocal runs in VASP 6.6.1, with our own scripts for the search, the relaxations and the size correction", "known_error": "As it's run here, against 9 measured levels of interstitials (all in Si or Ge), this method was 0.23 eV off on average, or 20% of the gap (54% at worst), and mostly too high, where guessing mid-gap is 26% off. Any that it didn't find in the gap (2) count as at its edge. That missed our pass mark, since it lacked over a fifth of the levels. It gave no value for 1 more. As it's run here, against 31 measured levels of 4d and 5d metals on a site (21 in Si or Ge), this method was 0.17 eV off on average, or 13% of the gap (32% at worst), and mostly too high, where guessing mid-gap is 25% off. Any that it didn't find in the gap (6) count as at its edge. That passed our mark. It gave no value for 2 more. The tests of the method as it's run here weren't blind: the calculation, and our rules for which values count, were refined after results on those cases had been seen, though nothing was fitted to them."}, "values": {"host_band_gap_eV": 6.84, "stable_charges": [3, 2, 1, -1], "further_charges_may_be_stable": true, "transition_levels": [{"charges": "+3/+2", "above_valence_band_eV": 1.52, "below_conduction_band_eV": 5.33}, {"charges": "+2/+1", "above_valence_band_eV": 2.16, "below_conduction_band_eV": 4.69}, {"charges": "+1/-1", "above_valence_band_eV": 5.62, "below_conduction_band_eV": 1.22}], "capture_of_a_carrier": {"charge_before": 2, "captures": "electron", "zero_phonon_line_eV": 4.69, "relaxation_energy_eV": 1.53, "mean_phonon_energy_meV": 63, "huang_rhys_factor": null, "classical_barrier_to_nonradiative_capture_eV": 1.63, "emission_peak_if_radiative_eV": 3.16, "emission_width_at_300_K_eV": 0.8}}}}, "agreement": "The functionals r²SCAN, HSE06 and DD-RSH-CAM agree that this defect can turn positive (a donor level) or negative (an acceptor level), and that it is stable at a charge of +3, +2, +1 and −1. A level counts here however deep it is, and needn't dope the crystal. Further charges may be stable in each. Of the levels that can be compared, (+3/+2) differs most: r²SCAN, HSE06 and DD-RSH-CAM put it 21%, 17% and 22% of the way up their gaps, and differ by 5% of the gap. These results aren't independent: the hybrids start from r²SCAN's structures and spins, or from each other's, and try no other charge, and r²SCAN takes HSE06's band edges.", "formation_energy_from_the_elements_in_mid_gap": {"about": "The guest comes from its element at 0 K, and any atom that it replaces returns to its own, so no compound limits their chemical potentials. The Fermi level is in the middle of HSE06's gap, and each method has its own lowest charge there. The elements have r²SCAN's structures and magnetic orders in each method, but for weak moments and moves worth under 0.05 eV, and any change that r²SCAN found in a larger supercell is added in each. Unless it's noted otherwise, the r²SCAN and rev-vdW-DF2 values are VASP's, shifted by our DFT code's difference from it on single points in r²SCAN. The HSE06 value comes from the same code and supercells as its levels, with no dispersion forces. The rev-vdW-DF2 value comes from single points in VASP on r²SCAN's structures and spins, at each charge within 0.5 eV of the lowest in r²SCAN. HSE06's and rev-vdW-DF2's formation energies haven't been checked against measurements.", "r²SCAN": {"program": "VASP, shifted towards our DFT code", "charge": 1, "energy_eV": 4.48}, "HSE06": {"program": "our DFT code", "charge": 1, "energy_eV": 4.62, "by_charge_with_fermi_level_at_valence_band_top_eV": {"+3": -0.8, "+2": 0.2, "+1": 1.76, "−1": 11.38}}, "rev-vdW-DF2": {"program": "VASP, shifted towards our DFT code", "charge": 1, "energy_eV": 4.37}, "agreement": {"on_the_sign": "they agree", "spread_eV": 0.25, "spread_as_percent_of_the_mean_size": 6}}, "explaining_quantities": {"about": "These are for the first supercell, and the charges that came out stable, except those whose energy is only an estimate. Each functional relaxes from the last one's structure, and stops once it's predicted to gain under 8 meV more (16 in r²SCAN, after its first step), so distances may be a few hundredths of an Å off its own minimum, or still the last one's. One k-point can split bonds that should be equal, by as much as 6% for a soft centre in a narrow gap, and so a splitting of that size doesn't show a real distortion. A guest's move off its site may be false too. Orbitals are Kohn–Sham ones at the supercell's one k-point, which misses the band edges, and count from that functional's own valence-band top with no correction for the cell's charge, so they aren't transition levels. The nearest atoms needn't all be bonded.", "host_band_edges_on_r²SCAN's_structure_with_the_mean_potentials_aligned": {"r²SCAN": {"valence_band_top_eV": 0.0, "conduction_band_bottom_eV": 4.55}, "HSE06": {"valence_band_top_eV": -0.7, "conduction_band_bottom_eV": 4.98}}, "host_static_permittivity_in_r²SCAN_principal_values": [14.6, 18.2, 20.1], "r²SCAN": {"moments_and_shares": "within VASP's atomic spheres", "by_charge": {"+3": {"nearest_atoms_Å": {"O": [1.98, 1.98, 1.98, 1.98]}, "largest_move_of_a_host_atom_Å": 0.37, "the_cell's_moment_μB": 0, "highest_filled_orbital": {"eV": -0.19, "percent_on_the_guest": 0}, "lowest_empty_orbital": {"eV": 1.31, "percent_on_the_guest": 41}}, "+2": {"no_atom_moved_in_this_functional": true, "nearest_atoms_Å": {"O": [2.08, 2.08, 2.09, 2.09], "Hf": [2.59, 2.59]}, "largest_move_of_a_host_atom_Å": 0.32, "the_cell's_moment_μB": 1, "moment_on_the_guest_μB": 0.37, "highest_filled_orbital": {"eV": 0.73, "percent_on_the_guest": 38}, "lowest_empty_orbital": {"eV": 1.69, "percent_on_the_guest": 44}}, "+1": {"no_atom_moved_in_this_functional": true, "nearest_atoms_Å": {"O": [2.11, 2.14, 2.19, 2.42, 2.44, 2.63], "Hf": [2.59, 2.64]}, "largest_move_of_a_host_atom_Å": 0.34, "the_cell's_moment_μB": 0, "highest_filled_orbital": {"eV": 0.57, "percent_on_the_guest": 38}, "lowest_empty_orbital": {"eV": 4.56, "percent_on_the_guest": 13}}, "-1": {"nearest_atoms_Å": {"O": [2.13, 2.34, 2.5, 2.59, 2.67], "Hf": [2.57, 2.63]}, "largest_move_of_a_host_atom_Å": 0.92, "the_cell's_moment_μB": 0, "highest_filled_orbital": {"eV": 2.91, "percent_on_the_guest": 27}, "lowest_empty_orbital": {"eV": 4.69, "percent_on_the_guest": 6}}, "-2": {"is_settled": false, "nearest_atoms_Å": {"O": [2.22, 2.61, 2.62, 2.64, 2.75], "Hf": [2.57, 2.61, 2.69]}, "largest_move_of_a_host_atom_Å": 1.61, "the_cell's_moment_μB": 1, "moment_on_the_guest_μB": 0.11, "highest_filled_orbital": {"eV": 4.02, "percent_on_the_guest": 15}, "lowest_empty_orbital": {"eV": 4.53, "percent_on_the_guest": 11}}, "-3": {"is_settled": false, "nearest_atoms_Å": {"O": [2.24, 2.58, 2.65, 2.74, 2.8], "Hf": [2.56, 2.56, 2.68]}, "largest_move_of_a_host_atom_Å": 1.69, "the_cell's_moment_μB": 0, "highest_filled_orbital": {"eV": 4.04, "percent_on_the_guest": 15}, "lowest_empty_orbital": {"eV": 4.76, "percent_on_the_guest": 1}}}}, "HSE06": {"moments_and_shares": "Hirshfeld's and Voronoi's, in our DFT code", "by_charge": {"+3": {"nearest_atoms_Å": {"O": [1.95, 1.95, 1.95, 1.95]}, "largest_move_of_a_host_atom_Å": 0.37, "the_cell's_moment_μB": 0, "highest_filled_orbital": {"eV": -0.17, "percent_on_the_guest": 0}, "lowest_empty_orbital": {"eV": 2.53, "percent_on_the_guest": 36}}, "+2": {"nearest_atoms_Å": {"O": [2.07, 2.07, 2.07, 2.07]}, "largest_move_of_a_host_atom_Å": 0.34, "the_cell's_moment_μB": 1, "moment_on_the_guest_μB": 0.41, "highest_filled_orbital": {"eV": 0.81, "percent_on_the_guest": 30}, "lowest_empty_orbital": {"eV": 3.08, "percent_on_the_guest": 41}}, "+1": {"nearest_atoms_Å": {"O": [2.12, 2.14, 2.19, 2.4, 2.43, 2.63], "Hf": [2.58, 2.65]}, "largest_move_of_a_host_atom_Å": 0.34, "the_cell's_moment_μB": 0, "highest_filled_orbital": {"eV": 0.62, "percent_on_the_guest": 30}, "lowest_empty_orbital": {"eV": 5.76, "percent_on_the_guest": 10}}, "-1": {"nearest_atoms_Å": {"O": [2.12, 2.33, 2.5, 2.62], "Hf": [2.59, 2.63]}, "largest_move_of_a_host_atom_Å": 0.93, "the_cell's_moment_μB": 0, "highest_filled_orbital": {"eV": 3.38, "percent_on_the_guest": 27}, "lowest_empty_orbital": {"eV": 5.81, "percent_on_the_guest": 7}}, "-2": {"is_settled": false, "nearest_atoms_Å": {"O": [2.21, 2.6, 2.62, 2.64, 2.74], "Hf": [2.57, 2.62, 2.69]}, "largest_move_of_a_host_atom_Å": 1.62, "the_cell's_moment_μB": 1, "moment_on_the_guest_μB": 0.15, "highest_filled_orbital": {"eV": 4.62, "percent_on_the_guest": 17}, "lowest_empty_orbital": {"eV": 5.61, "percent_on_the_guest": 13}}, "-3": {"is_settled": false, "nearest_atoms_Å": {"O": [2.23, 2.58, 2.65, 2.73], "Hf": [2.55, 2.58, 2.68]}, "largest_move_of_a_host_atom_Å": 1.71, "the_cell's_moment_μB": 0, "highest_filled_orbital": {"eV": 4.62, "percent_on_the_guest": 18}, "lowest_empty_orbital": {"eV": 5.91, "percent_on_the_guest": 2}}}}, "DD-RSH-CAM": {"moments_and_shares": "Hirshfeld's and Voronoi's, in our DFT code", "by_charge": {"+3": {"nearest_atoms_Å": {"O": [1.94, 1.94, 1.94, 1.94]}, "largest_move_of_a_host_atom_Å": 0.37, "the_cell's_moment_μB": 0, "highest_filled_orbital": {"eV": -0.18, "percent_on_the_guest": 0}, "lowest_empty_orbital": {"eV": 3.77, "percent_on_the_guest": 37}}, "+2": {"nearest_atoms_Å": {"O": [2.05, 2.05, 2.06, 2.06]}, "largest_move_of_a_host_atom_Å": 0.33, "the_cell's_moment_μB": 1, "moment_on_the_guest_μB": 0.42, "highest_filled_orbital": {"eV": 0.56, "percent_on_the_guest": 26}, "lowest_empty_orbital": {"eV": 4.35, "percent_on_the_guest": 43}}, "+1": {"nearest_atoms_Å": {"O": [2.13, 2.14, 2.2, 2.37, 2.44, 2.64], "Hf": [2.56, 2.65]}, "largest_move_of_a_host_atom_Å": 0.33, "the_cell's_moment_μB": 0, "highest_filled_orbital": {"eV": 0.58, "percent_on_the_guest": 27}, "lowest_empty_orbital": {"eV": 6.87, "percent_on_the_guest": 10}}, "-1": {"nearest_atoms_Å": {"O": [2.12, 2.33, 2.5, 2.61], "Hf": [2.6, 2.63]}, "largest_move_of_a_host_atom_Å": 0.91, "the_cell's_moment_μB": 0, "highest_filled_orbital": {"eV": 3.89, "percent_on_the_guest": 28}, "lowest_empty_orbital": {"eV": 6.93, "percent_on_the_guest": 7}}, "-2": {"is_settled": false, "nearest_atoms_Å": {"O": [2.2, 2.6, 2.61, 2.65, 2.75], "Hf": [2.58, 2.63, 2.69]}, "largest_move_of_a_host_atom_Å": 1.61, "the_cell's_moment_μB": 1, "moment_on_the_guest_μB": 0.15, "highest_filled_orbital": {"eV": 5.12, "percent_on_the_guest": 17}, "lowest_empty_orbital": {"eV": 6.76, "percent_on_the_guest": 12}}, "-3": {"is_settled": false, "nearest_atoms_Å": {"O": [2.22, 2.56, 2.65, 2.75], "Hf": [2.56, 2.58, 2.68]}, "largest_move_of_a_host_atom_Å": 1.71, "the_cell's_moment_μB": 0, "highest_filled_orbital": {"eV": 5.09, "percent_on_the_guest": 18}, "lowest_empty_orbital": {"eV": 7.01, "percent_on_the_guest": 2}}}}}, "structure": {"host": {"relaxed_in": "r²SCAN", "relaxed_by": "our DFT code", "cell": {"a": 5.113, "b": 5.182, "c": 5.295, "beta": 99.47}, "sites": [["Hf", "4e", 0.2237, 0.0419, 0.2917], ["O", "4e", 0.052, 0.7423, 0.5215], ["O", "4e", 0.4299, 0.1661, 0.6561]], "starting_structure": "a measured one from the Crystallography Open Database"}, "defect_in_r²SCAN": {"supercell_vectors_Å": [[5.978, -5.182, -5.23], [5.978, 5.182, -5.23], [3.385, 0.0, 10.441]], "the_16_nearest_atoms_from_the_guest_by_charge_Å": {"+3": [["O", 0.53, 1.7, -0.86], ["O", -0.52, -1.7, 0.86], ["O", -0.04, 0.9, 1.76], ["O", 0.04, -0.9, -1.76], ["Hf", 1.98, 0.2, -1.72], ["Hf", -1.98, -0.2, 1.72], ["O", -2.35, 1.24, 0.16], ["O", 2.35, -1.25, -0.16], ["Hf", 1.32, 2.49, 1.11], ["Hf", -1.32, -2.5, -1.11], ["O", 2.82, 1.26, 0.06], ["O", -2.82, -1.27, -0.06], ["Hf", -1.31, 2.84, -1.11], ["Hf", 1.31, -2.84, 1.11], ["O", 1.84, -1.32, 2.47], ["O", -1.84, 1.31, -2.47]], "+2": [["O", -0.05, 0.94, 1.85], ["O", 0.05, -0.95, -1.85], ["O", -0.58, -1.79, 0.92], ["O", 0.58, 1.79, -0.92], ["Hf", -1.92, -0.21, 1.72], ["Hf", 1.92, 0.2, -1.72], ["O", -2.34, 1.25, 0.16], ["O", 2.34, -1.25, -0.15], ["Hf", -1.3, -2.46, -1.09], ["Hf", 1.3, 2.46, 1.09], ["O", -2.82, -1.26, -0.07], ["O", 2.82, 1.26, 0.07], ["Hf", -1.26, 2.82, -1.11], ["Hf", 1.27, -2.83, 1.12], ["O", -1.84, 1.31, -2.47], ["O", 1.85, -1.31, 2.47]], "+1": [["O", -0.64, -1.37, 1.48], ["O", -1.22, 1.69, 0.48], ["O", 1.86, 0.97, -0.65], ["O", 0.01, -2.01, -1.35], ["O", -0.54, 0.62, -2.3], ["Hf", 1.26, -0.52, -2.2], ["O", 1.33, 1.09, 1.99], ["Hf", -2.37, -0.08, 1.16], ["Hf", 0.69, 2.65, 0.66], ["O", 2.33, -1.55, -0.41], ["Hf", 0.74, -2.71, 0.59], ["Hf", 2.95, -0.06, 1.03], ["Hf", -1.79, 2.14, -1.57], ["O", -2.86, -1.52, -0.34], ["O", 1.82, -1.58, 2.22], ["Hf", 0.27, -0.51, 3.25]], "-1": [["O", 1.28, 1.69, -0.21], ["O", -1.88, 1.03, 0.95], ["O", -1.34, 1.15, -1.77], ["Hf", 2.4, -0.21, -0.91], ["O", 0.97, -1.84, -1.55], ["Hf", -1.14, -0.56, 2.31], ["O", 0.62, 0.58, 2.53], ["Hf", -0.57, -2.62, -0.32], ["Hf", -0.66, 2.64, -0.39], ["O", 0.03, -2.2, 1.7], ["Hf", -2.85, -0.1, -0.74], ["O", -2.37, -1.62, 0.7], ["Hf", -0.18, -0.6, -2.96], ["O", 1.5, 0.52, -2.64], ["O", -1.77, -1.61, -2.01], ["Hf", 1.85, 2.08, 1.8]], "-2, not settled": [["O", 1.14, 1.91, -0.06], ["Hf", 2.44, 0.21, -0.75], ["O", -1.45, 1.35, -1.69], ["Hf", -0.74, -2.48, -0.32], ["O", -0.13, -1.93, 1.77], ["O", -2.03, 1.33, 1.04], ["Hf", -1.31, -0.24, 2.34], ["O", 0.53, 0.81, 2.57], ["Hf", -0.22, -0.38, -2.81], ["Hf", -0.78, 2.8, -0.27], ["O", -2.53, -1.34, 0.79], ["O", 0.5, -2.15, -2.02], ["O", 1.46, 0.77, -2.53], ["Hf", -2.96, 0.17, -0.62], ["O", -2.0, -1.37, -1.89], ["O", 2.81, -1.31, 0.66]], "-3, not settled": [["O", 1.11, 1.94, -0.07], ["Hf", 2.43, 0.23, -0.75], ["Hf", -0.79, -2.41, -0.33], ["O", -0.19, -1.89, 1.75], ["O", -1.46, 1.38, -1.72], ["Hf", -1.37, -0.18, 2.3], ["O", 0.49, 0.85, 2.56], ["O", -2.15, 1.42, 1.09], ["Hf", -0.23, -0.33, -2.78], ["Hf", -0.82, 2.79, -0.25], ["Hf", -2.96, 0.21, -0.6], ["O", 0.38, -2.16, -2.1], ["O", 1.46, 0.79, -2.55], ["O", -2.64, -1.3, 0.81], ["O", -2.06, -1.33, -1.89], ["O", 2.81, -1.28, 0.65]]}}}, "notes": {"on all the methods": ["Charges from +3 to −3 were calculated, in a supercell of 72 atoms whose images lie 9.5 Å apart. There, at one mean-value k-point, away from Γ, VASP relaxed 107 defect structures with PBEsol, and then, with r²SCAN, the best at each charge that the defect held. A relaxation stops, often at its first step in the second functional, once it is predicted to gain under 4 meV more in the first or 8 meV in the second (16 after its first step), and that gain is counted. One that runs out of steps may have up to 50 meV left. The size correction (after Kumagai and Oba) uses a static permittivity of 15 to 20 by axis. Of the structures in PBEsol, 60 began from random places, at charges of +3, +2, +1, 0, −1, −2 and −3. Where PBEsol left other forms near the best there, the lowest few were relaxed in r²SCAN too. Last, seven in PBEsol began from the best structure of a nearby charge. That stage, with its finds carried to nearby charges, lowered the first supercell's own state by 0.07 eV at −2. Since the first supercell's size can decide between close structures, one more of them, at a charge of −2, was relaxed in r²SCAN in a larger one too. No clearly lower state came of that.", "No charge more positive than +3 was calculated, though it may reach one, so a level may be missing, and the formation energy too high.", "Only its likeliest places and some random ones were calculated, so a lower one may have been missed.", "A guest that takes a host atom's site, and leaves that atom between the others, can count as this defect too, but the search often misses such forms. The values aren't compared with those of the two as separate defects, which may cost less.", "Only the nearest neighbours are listed, so longer bonds may be left out.", "Every value leaves out spin–orbit coupling, which in r²SCAN hardly changes the host's gap.", "The host was relaxed with its symmetry kept. On a coarser k-mesh that both codes took, VASP's gap with the supercell's PAW files differs from our DFT code's in HSE06 by −0.087 eV (−1.5%), and in DD-RSH-CAM by −0.165 eV (−2.4%). The conduction-band bottom is set by our DFT code's gap, so depths below it from VASP's cells would change by as much against VASP's own.", "DD-RSH-CAM's share of exact exchange comes from the electronic permittivity in r²SCAN, and wasn't made self-consistent. Fitted to the screening in the random-phase approximation on r²SCAN's bands, its inverse range is 1.51 Å⁻¹.", "The search can still miss a lower structure. In 91 settled defects of a random sample, twelve further random starting structures at each charge that they held lowered the least energy at some Fermi level by over 0.1 eV in 11, in r²SCAN's first supercell. The median of those falls was 0.4 eV (17% of the gap), and the largest 1.9 eV. Counting unstable charges too, 27 of 424 states fell by over 0.1 eV. This record's values include no such further random structures.", "At a charge of −2, the stage with random starts replaced the search's earlier state, for a gain of under 0.5 eV. That earlier state may not have gone on to any larger supercell or hybrid, where it could be the lower. ", "To scale any error here, 0.1 eV is 1.8% of this crystal's gap in HSE06. The tests and other runs of ours that the methods' notes cite mostly used earlier builds of the programs."], "on r²SCAN": ["Aligned by the mean electrostatic potential, HSE06's valence-band top lies 0.70 eV below r²SCAN's, and its conduction-band bottom 0.43 eV above r²SCAN's, whose gap is 4.55 eV with the supercell's settings. Unless it is said below, a deep level stays put while those edges move, so its depth changes by that edge's shift.", "With r²SCAN, VASP also relaxed the states that are stable or nearly so in a larger supercell, of 144 atoms whose images lie 12.4 Å apart, and corrected them likewise. That changed their energies by +0.03 eV at +3, −0.02 eV at +2, −0.02 eV at +1, +0.03 eV at 0, +0.09 eV at −1, +0.05 eV at −2 and +0.16 eV at −3. The results include those changes, while the structures and the relaxation that follows a capture are the first cell's. Any other charge takes the change of the nearest one that was repeated. Counting from the valence-band top, the first cell alone gave (+3/+2) at 1.26 eV; (+2/+1) at 1.61 eV; (+1/−1) at 4.59 eV; (−1/−3) at 5.46 eV. Not all of that is settled. A still larger cell might move (−2/−3) by up to as much again, either way.", "The level (+1/−1) takes more than one electron at once (negative U), and there the charge 0 lies 0.16 eV higher.", "At a charge of +1, it has 5 O at 2.11 to 2.44 Å. At a charge of +2, with one unpaired electron and 36% of the atoms' spin on one Ag, it has 4 O at 2.08 Å. At a charge of +3, it has 4 O at 1.98 Å. At a charge of −1, it has 4 O at 2.13 to 2.59 Å and 1 Hf at 2.57 Å, and one O atom has moved 0.9 Å away from it. At a charge of −2, with one unpaired electron and 60% of the atoms' spin on two Hf and one Ag, it has 4 O at 2.22 to 2.64 Å and 3 Hf at 2.57 to 2.69 Å, and one O atom has moved 1.6 Å away from it.", "At a charge of +2 the defect can capture an electron from the conduction-band bottom, which frees 4.08 eV. The atoms then move, by 8.6 amu^½ Å in mass-weighted distance, and give 1.33 eV to phonons, so the emission peaks at 2.75 eV. Of that relaxation, 0.33 eV is the correction for the cell's size, mostly for the ions' polarisation beyond it. The motion and its forces are only those within the cell. By the forces that set off that motion, the phonons' mean energy is 56 meV. That makes the band 0.64 eV wide at half its height in the cold, and 0.72 eV at 300 K. The two states' parabolas cross 1.4 eV up, which is the classical barrier to capture without light. Any error in HSE06's gap passes into these energies. Stiff modes rule the phonons' mean energy, and far softer ones the atoms' motion, so that Huang–Rhys factor can't be trusted. This isn't the light of a transition within Ag's own d or f shells, which wasn't calculated. In our tests of an earlier version of this method in GaN, emission peaks were 0.15 to 0.9 eV too low, or 4 to 26% of its gap.", "Where Ag has a partly filled d or f shell, its levels are less sure, since r²SCAN misplaces such a shell.", "A charge more negative than −1 would be unusual for this defect, and isn't counted. Its last electrons may be trapped on the host's atoms beside it. Whether a charge more negative than −1 is stable isn't known, since that turns on an energy that this method can't give.", "These numbers aren't settled, and are only for information. With the Fermi level at the valence-band top, the formation energy came out at 16.38 eV at a charge of −2 and 21.93 eV at −3. Counted from the valence-band top, the runs put the level (−1/−2) at 5.44 eV and the level (−2/−3) at 5.56 eV.", "With the Fermi level less than 0.39 eV above the valence-band top its energy is below zero, so it would form until it had pushed the Fermi level back.", "The size correction reaches 1.8 eV in the first supercell, so the energy at a charge of +3 is less sure. HSE06 often makes so wide a gap too narrow, by a few tenths of an eV or, in the widest, by over 2 eV, so levels may lie further from one edge or both than is given, and one just inside the true gap may be missed. The edges' error also passes into the formation energies of charged states, and of those with a shallow or localised carrier.", "The chemical potentials rest on energies at 0 K in r²SCAN, by our DFT code, of the elements, the host and any competing phases, each relaxed within its symmetry and searched for lower magnetic states in small cells. Those phases were picked from lists of known and predicted crystals by earlier calculations and learned potentials' estimates, so one may have been missed. Unmeasured cells that seem to be only the host with a little of the guest weren't counted."], "on HSE06": ["Our DFT code then relaxed the perfect cell and eight of the defect's structures in HSE06, on the same lattice. The perfect cell's atoms hardly moved. The valence-band top and the gap of 5.72 eV are HSE06's by our DFT code for the crystal's own cell, whose atoms were relaxed likewise, but on a k-mesh and with its symmetry kept. That widened the gap by 0.04 eV.", "The study in r²SCAN has these doubts. A charge more negative than −1 would be unusual for this defect, and isn't counted. Its last electrons may be trapped on the host's atoms beside it. Whether a charge more negative than −1 is stable isn't known, since that turns on an energy that this method can't give. The hybrid started only from its structures, so a level beside a charge of −2 isn't settled here either.", "At each structure's end our DFT code searched for a lower electronic state, with the net spin free. The atoms were held in that search, so it can miss a state that is lower only once they have moved. For the states that count it found none more than 0.03 eV lower.", "With r²SCAN, VASP also relaxed the states that are stable or nearly so in a larger supercell, of 144 atoms whose images lie 12.4 Å apart, and corrected them likewise. That changed their energies by +0.03 eV at +3, −0.02 eV at +2, −0.02 eV at +1, +0.03 eV at 0, +0.09 eV at −1, +0.05 eV at −2 and +0.16 eV at −3. HSE06 wasn't run in that cell, and its energies at those charges are given the same changes. A still larger cell might move a level by up to as much again, either way. Any other charge takes the change of the nearest one that was repeated.", "As the Fermi level rises through the gap, the defect's charge seems to go from +3 to +2, then +1, then −1, then −2, then −3. (+3/+2) lies 1.00 eV above the valence-band top and 4.72 eV below the conduction-band bottom. (+2/+1) lies 1.56 eV above the valence-band top and 4.17 eV below the conduction-band bottom. (+1/−1) lies 4.81 eV above the valence-band top and 0.91 eV below the conduction-band bottom. It takes more than one electron at once (negative U), and there the charge 0 lies 0.19 eV higher. (−1/−2) isn't settled, and came out 5.57 eV above the valence-band top and 0.15 eV below the conduction-band bottom. (−2/−3) isn't settled, and came out 5.68 eV above the valence-band top and 0.04 eV below the conduction-band bottom.", "Counting from the valence-band top, the study from r²SCAN's energies, in HSE06's gap of 5.68 eV on r²SCAN's structure, has (+3/+2) at 1.21 eV; (+2/+1) at 1.61 eV; (+1/−1) at 4.65 eV; (−1/−2) at 5.44 eV; (−2/−3) at 5.56 eV. Not all of that study's levels are settled.", "At a charge of +1, it has 5 O at 2.12 to 2.43 Å and 1 Hf at 2.58 Å. At a charge of +2, with one unpaired electron and 39% of the atoms' spin on one Ag, it has 4 O at 2.07 Å. At a charge of +3, it has 4 O at 1.95 Å. At a charge of −1, it has 3 O at 2.12 to 2.50 Å and 1 Hf at 2.59 Å, and one O atom has moved 0.9 Å away from it. At a charge of −2, with one unpaired electron and 53% of the atoms' spin on two Hf and one Ag, it has 4 O at 2.21 to 2.64 Å and 3 Hf at 2.57 to 2.69 Å, and one O atom has moved 1.6 Å away from it.", "The defect's own relaxation in HSE06 gained 0.03 eV at +3, 0.01 eV at +2, 0.01 eV at +1, 0.01 eV at 0, 0.01 eV at −1, 0.01 eV at −2 and 0.02 eV at −3.", "At a charge of +2 the defect can capture an electron from the conduction-band bottom, which frees 4.17 eV. The atoms then move, by 8.6 amu^½ Å in mass-weighted distance, and give 1.51 eV to phonons, so the emission peaks at 2.65 eV. Of that relaxation, 0.32 eV is the correction for the cell's size, mostly for the ions' polarisation beyond it. The motion and its forces are only those within the cell. By the forces that set off that motion, the phonons' mean energy is 60 meV. That makes the band 0.71 eV wide at half its height in the cold, and 0.78 eV at 300 K. The two states' parabolas cross 1.2 eV up, which is the classical barrier to capture without light. Any error in HSE06's gap passes into these energies. Stiff modes rule the phonons' mean energy, and far softer ones the atoms' motion, so that Huang–Rhys factor can't be trusted. This isn't the light of a transition within Ag's own d or f shells, which wasn't calculated. This hybrid's light, as it's calculated here, wasn't checked against measurement.", "Where Ag has a partly filled d or f shell, its levels are less sure, since its starting structures and spins come from semilocal functionals, and a hybrid too can misplace such a shell. That near the conduction-band bottom, and at so high a charge, (−1/−2) and (−2/−3) may not lie in the gap at all, given the error of the correction for the cell's size.", "HSE06 often makes so wide a gap too narrow, by a few tenths of an eV or, in the widest, by over 2 eV, so levels may lie further from one edge or both than is given, and one just inside the true gap may be missed."], "on DD-RSH-CAM": ["Our DFT code then relaxed the perfect cell and eight of the defect's structures in DD-RSH-CAM, on the same lattice. The perfect cell's atoms moved by up to 0.02 Å, which gained 0.04 eV, and the defect's structures were given the same moves beforehand. The valence-band top and the gap of 6.84 eV are DD-RSH-CAM's by our DFT code for the crystal's own cell, whose atoms were relaxed likewise, but on a k-mesh and with its symmetry kept. That widened the gap by 0.09 eV. DD-RSH-CAM's share of exact exchange falls from 100% at short range to 22% at long range, which is the inverse of the crystal's electronic permittivity, and is half way between at 0.3 Å. Where a band edge is made of d levels whose shell isn't full, DD-RSH-CAM's gap can be far too wide: by 1 to 3 eV in the monoxides from MnO to NiO (Liu et al., 2020, J. Phys.: Condens. Matter 32, 015502). In our tests it is 0.7 eV too wide in TiO₂, whose shell is empty, and in LiCoO₂, whose cobalt has no moment, it is 6.5 eV where HSE06 gives 4.2.", "The study in r²SCAN has these doubts. A charge more negative than −1 would be unusual for this defect, and isn't counted. Its last electrons may be trapped on the host's atoms beside it. Whether a charge more negative than −1 is stable isn't known, since that turns on an energy that this method can't give. The hybrid started only from its structures, so a level beside a charge of −2 isn't settled here either.", "At each structure's end our DFT code searched for a lower electronic state, with the net spin free. The atoms were held in that search, so it can miss a state that is lower only once they have moved. For the states that count it found none more than 0.03 eV lower.", "With r²SCAN, VASP also relaxed the states that are stable or nearly so in a larger supercell, of 144 atoms whose images lie 12.4 Å apart, and corrected them likewise. That changed their energies by +0.03 eV at +3, −0.02 eV at +2, −0.02 eV at +1, +0.03 eV at 0, +0.09 eV at −1, +0.05 eV at −2 and +0.16 eV at −3. DD-RSH-CAM wasn't run in that cell, and its energies at those charges are given the same changes. A still larger cell might move a level by up to as much again, either way. Any other charge takes the change of the nearest one that was repeated.", "As the Fermi level rises through the gap, the defect's charge seems to go from +3 to +2, then +1, then −1, then −2, then −3. (+3/+2) lies 1.52 eV above the valence-band top and 5.33 eV below the conduction-band bottom. (+2/+1) lies 2.16 eV above the valence-band top and 4.69 eV below the conduction-band bottom. (+1/−1) lies 5.62 eV above the valence-band top and 1.22 eV below the conduction-band bottom. It takes more than one electron at once (negative U), and there the charge 0 lies 0.17 eV higher. (−1/−2) isn't settled, and came out 6.37 eV above the valence-band top and 0.47 eV below the conduction-band bottom. (−2/−3) isn't settled, and came out 6.47 eV above the valence-band top and 0.37 eV below the conduction-band bottom.", "Counting from the valence-band top, the study from r²SCAN's energies, in HSE06's gap of 5.7 eV, has (+3/+2) at 1.21 eV; (+2/+1) at 1.61 eV; (+1/−1) at 4.65 eV; (−1/−2) at 5.44 eV; (−2/−3) at 5.56 eV. That puts (+3/+2) 4.48 eV, (+2/+1) 4.08 eV, (+1/−1) 1.04 eV, (−1/−2) 0.25 eV and (−2/−3) 0.13 eV below HSE06's conduction-band bottom. Not all of that study's levels are settled.", "At a charge of +1, it has 5 O at 2.13 to 2.44 Å and 1 Hf at 2.56 Å. At a charge of +2, with one unpaired electron and 38% of the atoms' spin on one Ag, it has 4 O at 2.06 Å. At a charge of +3, it has 4 O at 1.94 Å. At a charge of −1, it has 3 O at 2.12 to 2.50 Å, and one O atom has moved 0.9 Å away from it. At a charge of −2, with one unpaired electron and 54% of the atoms' spin on two Hf and one Ag, it has 4 O at 2.20 to 2.65 Å and 2 Hf at 2.58 to 2.63 Å, and one O atom has moved 1.6 Å away from it.", "The defect's own relaxation in DD-RSH-CAM gained 0.07 eV at +3, 0.03 eV at +2, 0.02 eV at +1, 0.01 eV at 0, 0.02 eV at −1, 0.02 eV at −2 and 0.02 eV at −3.", "At a charge of +2 the defect can capture an electron from the conduction-band bottom, which frees 4.69 eV. The atoms then move, by 8.5 amu^½ Å in mass-weighted distance, and give 1.53 eV to phonons, so the emission peaks at 3.16 eV. Of that relaxation, 0.34 eV is the correction for the cell's size, mostly for the ions' polarisation beyond it. The motion and its forces are only those within the cell. By the forces that set off that motion, the phonons' mean energy is 63 meV. That makes the band 0.73 eV wide at half its height in the cold, and 0.80 eV at 300 K. The two states' parabolas cross 1.6 eV up, which is the classical barrier to capture without light. Any error in DD-RSH-CAM's gap passes into these energies. Stiff modes rule the phonons' mean energy, and far softer ones the atoms' motion, so that Huang–Rhys factor can't be trusted. This isn't the light of a transition within Ag's own d or f shells, which wasn't calculated. This hybrid's light, as it's calculated here, wasn't checked against measurement.", "Where Ag has a partly filled d or f shell, its levels are less sure, since its starting structures and spins come from semilocal functionals, and a hybrid too can misplace such a shell."]}, "run_times": ["HSE06 single point, with a search for lower states, in our DFT code (72 atoms): 380 s on 8 vCPUs (AMD EPYC).", "HSE06 relaxation, with a search for lower states, in our DFT code, 2 runs (72 to 73 atoms): 234 to 993 s each on 8 vCPUs (AMD EPYC, Intel Xeon).", "HSE06 band edges of the host in our DFT code (12 atoms): 18 s on 16 vCPUs (AMD EPYC).", "HSE06 relaxation of the host's own cell in our DFT code (12 atoms): 77 s on 8 vCPUs (AMD EPYC).", "HSE06 band edges of the host in our DFT code (12 atoms): 34 s on 8 vCPUs (AMD EPYC).", "HSE06 relaxation, with a search for lower states, in our DFT code, 5 runs (73 atoms): 22 to 40 s each on one H200.", "HSE06 relaxation, with a search for lower states, in our DFT code, 3 runs (73 atoms): 20 to 39 s each on one H100.", "DD-RSH-CAM single point, with a search for lower states, in our DFT code (72 atoms): 658 s on 8 vCPUs (AMD EPYC).", "DD-RSH-CAM relaxation, with a search for lower states, in our DFT code, 2 runs (72 to 73 atoms): 457 to 2,195 s each on 8 vCPUs (AMD EPYC, Intel Xeon).", "DD-RSH-CAM band edges of the host in our DFT code (12 atoms): 44 s on 16 vCPUs (AMD EPYC).", "DD-RSH-CAM relaxation of the host's own cell in our DFT code (12 atoms): 110 s on 8 vCPUs (AMD EPYC).", "DD-RSH-CAM band edges of the host in our DFT code (12 atoms): 155 s on 8 vCPUs (Intel Xeon).", "DD-RSH-CAM relaxation, with a search for lower states, in our DFT code, 6 runs (73 atoms): 31 to 80 s each on one H200.", "DD-RSH-CAM relaxation, with a search for lower states, in our DFT code, 2 runs (73 atoms): 39 to 59 s each on one H100.", "HSE06 single point, with a search for lower states, in our DFT code (73 atoms): 18 s on one H200.", "DD-RSH-CAM single point, with a search for lower states, in our DFT code (73 atoms): 15 s on one H100.", "HSE06 single point of a reference in our DFT code (1 atoms): 16 s on 8 vCPUs (AMD EPYC).", "r²SCAN single point, with a search for lower states, in our DFT code, 7 runs (72 to 73 atoms): 57 to 173 s each on 8 vCPUs (AMD EPYC, Intel Xeon).", "r²SCAN single point of a reference in our DFT code (1 atoms): 4 s on 8 vCPUs (AMD EPYC).", "G₀W₀ of the host in our DFT code (12 atoms): 7 s on 32 vCPUs (AMD EPYC).", "G₀W₀ of a doped supercell in our DFT code, 4 runs (73 atoms): 75 to 103 s each on 16 vCPUs (AMD EPYC, Intel Xeon)."]}